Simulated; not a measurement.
{"formula": "K2V(CO3)(PO4)", "space_group": "P2_1/m", "property": "electric field gradients and quadrupole couplings", "method": {"name": "r²SCAN+U (U = 1 eV on V)", "program": "dft", "known_error": "In our tests on 74 crystals, none a known magnet or with a U, 83 quadrupole couplings lay typically 10% from the measured ones, but small ones can be far off, and in four salts with nearly degenerate d orbitals Fe's Mössbauer splittings were mostly 1.6 to 3 times too large."}, "notes": ["The gradients are for atoms at rest. Vzz is the tensor's principal value of largest size. A coupling is the size of eQVzz/h, for the isotope's tabulated quadrupole moment Q (Stone, IAEA, INDC(NDS)-0833, 2021). A site's number counts its element's sites in the structure's order.", "The gradients are those of the magnetic state, whose order, uneven filling of the orbitals or slight distortion can give a site a gradient or an asymmetry that the structure's symmetry forbids. Where it makes a site's atoms differ, the largest is given. An NQR line leaves out the hyperfine field of that order, which would split it.", "The remaining notes are on the crystal's structure and ground state.", "In our tests on oxides, the gap in r²SCAN with a U missed measured ones by 0.5 eV on average, and was about as often too wide as too narrow.", "r²SCAN+U can choose the wrong magnetic order, or give one to a crystal that really has none."], "caution": "The crystal's structure or ground state is in some doubt; see the notes after the results.", "structure": {"cell": {"a": 5.537, "b": 6.761, "c": 9.622, "beta": 91.18}, "sites": [["K", "4f", 0.2526, 0.0246, 0.2626], ["V", "2e", 0.2193, 0.25, 0.8638], ["C", "2e", 0.2609, 0.25, 0.6078], ["P", "2e", 0.7296, 0.25, 0.0655], ["O", "2e", 0.0537, 0.25, 0.6694], ["O", "2e", 0.2882, 0.25, 0.4807], ["O", "2e", 0.4407, 0.25, 0.6992], ["O", "2e", 0.4601, 0.25, 0.0147], ["O", "2e", 0.8892, 0.25, 0.9351], ["O", "4f", 0.2209, 0.5636, 0.8481]], "relaxed_in": "r²SCAN+U (U = 1 eV on V)", "starting_structure": "a calculated one from the Materials Project"}, "values": {"sites": {"K": {"Vzz_1e21_V_per_m2": 1.84, "asymmetry": 0.41, "isotope": "39K", "quadrupole_coupling_size_MHz": 2.69, "highest_NQR_line_MHz": 1.38}, "V": {"Vzz_1e21_V_per_m2": -7.29, "asymmetry": 0.41, "Vzz_axis": "along b (towards a neighbouring O)", "isotope": "51V", "quadrupole_coupling_size_MHz": 9.17, "highest_NQR_line_MHz": 1.93}, "C": {"Vzz_1e21_V_per_m2": 2.73, "asymmetry": 0.48}, "P": {"Vzz_1e21_V_per_m2": -2.61, "asymmetry": 0.26}, "O1": {"Vzz_1e21_V_per_m2": 10.7, "asymmetry": 0.16, "isotope": "17O", "quadrupole_coupling_size_MHz": 6.65, "highest_NQR_line_MHz": 1.98}, "O2": {"Vzz_1e21_V_per_m2": -12.1, "asymmetry": 0.74, "isotope": "17O", "quadrupole_coupling_size_MHz": 7.51, "highest_NQR_line_MHz": 2.07}, "O3": {"Vzz_1e21_V_per_m2": 11.1, "asymmetry": 0.03, "isotope": "17O", "quadrupole_coupling_size_MHz": 6.85, "highest_NQR_line_MHz": 2.05}, "O4": {"Vzz_1e21_V_per_m2": 9.65, "asymmetry": 0.66, "isotope": "17O", "quadrupole_coupling_size_MHz": 5.97, "highest_NQR_line_MHz": 1.67}, "O5": {"Vzz_1e21_V_per_m2": 9.91, "asymmetry": 0.43, "isotope": "17O", "quadrupole_coupling_size_MHz": 6.14, "highest_NQR_line_MHz": 1.78}, "O6": {"Vzz_1e21_V_per_m2": 9.62, "asymmetry": 0.09, "isotope": "17O", "quadrupole_coupling_size_MHz": 5.95, "highest_NQR_line_MHz": 1.78}}}, "ground_state": {"method": "r²SCAN+U", "program": "dft", "energy_above_hull_meV_per_atom": 28, "magnetic_order": "antiferromagnetic"}, "notes_on_the_results": {"notes": ["By Löwdin's projections, V's d orbitals hold 3.18 electrons, and dxy + dx²−y² − (dxz + dyz)/2 − dz² is −0.70, with z along the axis of Vzz. These counts move charge from anions to cations, so they compare only between sites with like neighbours, and to about 0.03 electron. A positive imbalance makes Vzz more positive, but uneven p orbitals, which aren't counted, often outweigh it.", "The remaining notes are on the crystal's structure and ground state.", "The electrons with a U may settle in several states, and this is the lowest that a search found in this cell."]}, "run_times": {"this_property": ["r²SCAN+U single point with electric field gradients (48 atoms, 60 k-points, spin-polarised): 1.9 min on 16 vCPUs (Intel Xeon).", "r²SCAN+U single point (48 atoms, 60 k-points, spin-polarised): 2.5 min on 16 vCPUs (Intel Xeon).", "Together these used 71 vCPU-minutes."]}}